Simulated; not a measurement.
{"material": "amorphous SiO₂/largely crystalline HfO₂ with an oxide layer of 75% Pm and 25% Ce", "family": "dipole layers between amorphous silica and largely crystalline hafnia", "design": {"dopant": "Ce", "codopant": "Pm", "share": 75}, "added_cations_1e14_per_cm2": {"Ce": 1.81, "Pm": 5.44}, "method": "Learned potentials made this structure. NEP89 quenched the two films, and PET-MAD relaxed them, and then, with every mass set to 25 u, melted the middle of the stack at 5000 K, held it at 3200 K for 4.5 ps, cooled it to 1400 K in 9 ps and then to 100 K, and relaxed it. r²SCAN in our DFT code at 500 eV (PAW, Γ point, dipole correction) then relaxed it for up to 12 steps, towards 0.12 eV/Å. Atoms tagged 0 stayed where the potentials put them, and those tagged 2 moved as one body. The undoped stacks' and crystalline oxides' values were calculated beforehand in our DFT code, with the same PAW files. A threshold shift is the vacuum step of a blank, which is the same stack with a layer of HfO₂, less this stack's. The learned potential is poor for open 4f shells, so it melted La in place of Pm, and only the DFT relaxation tells the two apart. There Pm is trivalent, with its 4f electrons held in the core, so their levels are left out of the gap.", "check_against_measurements": "This method missed its check: for six elements, differences between mean shifts were 0.32 V off, where 0.25 was allowed and predicting no change gives 0.44. That supports a large change's direction, and not its size. The other quantities are unchecked. No measured shift was compared for Ce. No measured shift was compared for Pm.", "limits": "There is no silicon channel, gate metal or fixed charge, and the layer was put at the interface by hand. The potentials have no explicit long-range electrostatics. PET-MAD's energies favour large dipoles more than r²SCAN's do, so it probably exaggerates differences between layers. The slab's free faces can set its gap. The melt's height is fixed by an assumed volume for each oxide, which the added thickness mostly repeats.", "note": "This is one small glass. Its step scatters from glass to glass by 0.6 to 1.2 V, depending on the layer, so only the mean of many is a prediction. A state's shares are as our DFT code divides it among the atoms, and another division would give other shares.", "caution": "Some of these results are doubtful; see the notes after them.", "zero_of_the_shifts": "The blank only adds HfO₂ to HfO₂, which should shift nothing, yet its vacuum step lies 0.26 ± 0.05 V from that of the stack with no layer, for an unknown cause. So the zero of these shifts is unsure by about that much, and those from the blank were mostly more negative than the measured ones.", "threshold_shift_of_all_cells_V": {"mean": -0.546, "standard_error": 0.064, "cells": 127, "mean_from_the_stack_with_no_layer": -0.279}, "r2SCAN": {"vacuum_step_hafnia_less_silica_eV": -0.923, "slab_gap_eV": 1.049, "highest_filled_state_shares": {"Si": 0.01, "O": 0.94, "Hf": 0.03, "Pm": 0.02, "Ce": 0.0}, "lowest_empty_state_shares": {"Si": 0.0, "O": 0.03, "Hf": 0.0, "Pm": 0.0, "Ce": 0.97}, "threshold_shift_V": -1.159, "largest_force_left_eV_per_angstrom": 0.085, "dopants": {"Ce": {"effective_coordination_number": 4.1, "oxygen_bond_angstrom": 2.179, "share_of_its_oxygens_on_Si": 0.4, "share_of_its_oxygens_on_Hf": 0.5}, "Pm": {"effective_coordination_number": 5.67, "oxygen_bond_angstrom": 2.381, "share_of_its_oxygens_on_Si": 0.5, "share_of_its_oxygens_on_Hf": 0.5}}, "Si_O_Si_bridges": 39, "oxygens_on_one_Si": 18, "O_O_bonds": 0}, "structure_from_the_learned_potentials": {"cell_angstrom": [10.5, 10.5, 29.0], "elements": "Si Si Si O O Si O Si O O O O O Si O Si O Si O O O Si O O Si O O O O O Si Si Si O Si Si O Si O O O O Si O Si O O O O O Si Si O O O Si Si O O O Si O O Si O O O O O O O O Hf O O O Hf O O O O O O O O O O O Hf Hf O O O O Hf O Hf Hf Hf Hf Hf O O O O Hf O Hf O Hf Hf O O O O Hf O O Hf O Hf Hf Hf O O Hf Hf O Hf Hf O O O O Hf O O O O O O O O O O Pm O Ce O O O Ce Pm O O Pm O Pm O Pm O Pm O O O", "tags": "100000100111101010100010000011111100110000011010001111111110111101101000122212212212222111111221112121211212122211211122211221112212212111221221111111111111111111111", "positions_angstrom": [[3.56, 4.988, 10.978], [4.351, 6.326, 8.588], [2.448, 8.462, 7.739], [2.838, 4.144, 5.899], [7.627, 9.33, 5.041], [5.653, 1.527, 7.489], [5.194, 0.742, 8.812], [7.677, 0.293, 5.736], [6.146, 0.677, 6.169], [9.776, 3.387, 15.053], [8.714, 10.039, 11.777], [3.889, 6.397, 10.137], [4.772, 3.908, 14.179], [7.079, 5.138, 5.842], [3.049, 0.947, 10.23], [1.261, 4.443, 6.149], [2.452, 4.276, 10.014], [0.442, 7.311, 6.09], [1.582, 9.953, 15.891], [1.574, 8.473, 6.356], [0.241, 3.421, 5.348], [9.214, 2.897, 5.664], [0.07, 4.307, 12.678], [8.537, 1.519, 5.005], [8.112, 7.9, 5.672], [5.745, 7.101, 8.43], [7.882, 7.853, 7.292], [10.353, 6.924, 7.541], [1.625, 2.245, 11.987], [5.868, 0.088, 12.284], [0.117, 7.42, 9.076], [3.982, 10.403, 9.405], [0.191, 3.054, 11.708], [0.573, 6.071, 9.861], [7.291, 6.694, 8.282], [4.309, 4.074, 6.578], [8.79, 7.137, 12.242], [0.599, 9.26, 16.95], [3.362, 9.729, 8.087], [4.557, 2.524, 6.89], [8.149, 4.062, 5.28], [8.451, 0.153, 7.154], [8.473, 1.536, 8.022], [9.564, 8.294, 9.931], [1.9, 0.732, 11.396], [7.405, 5.312, 7.433], [1.459, 8.365, 9.041], [3.285, 7.091, 7.654], [7.002, 2.208, 8.092], [9.685, 7.836, 5.237], [5.587, 9.127, 11.681], [0.066, 4.587, 14.298], [7.956, 6.496, 9.721], [4.796, 4.039, 11.136], [6.847, 2.762, 13.261], [8.293, 7.697, 10.847], [9.5, 0.586, 10.912], [4.426, 9.25, 10.447], [6.83, 8.415, 10.948], [4.376, 4.826, 8.012], [6.434, 4.056, 14.155], [4.703, 8.258, 12.739], [2.95, 5.652, 12.327], [1.003, 4.566, 9.38], [0.984, 4.418, 7.769], [0.575, 0.18, 10.683], [9.267, 0.879, 15.745], [9.368, 2.627, 7.262], [6.689, 3.763, 15.742], [7.318, 6.586, 5.107], [1.026, 5.926, 5.511], [5.529, 4.662, 5.652], [0.727, 9.839, 19.794], [3.775, 6.31, 22.172], [6.262, 1.064, 23.932], [3.775, 9.81, 22.174], [6.682, 2.698, 19.738], [6.304, 6.311, 21.975], [1.057, 6.306, 21.996], [5.016, 4.478, 20.358], [6.261, 4.562, 23.929], [3.462, 1.057, 23.992], [5.158, 1.106, 20.371], [8.702, 8.058, 23.995], [1.016, 4.557, 23.952], [6.262, 8.067, 23.925], [9.031, 2.804, 22.18], [0.255, 3.068, 17.852], [6.488, 9.624, 19.706], [3.863, 4.452, 18.625], [6.818, 5.55, 13.714], [10.454, 4.582, 20.334], [5.062, 6.134, 18.342], [6.304, 9.818, 21.971], [2.313, 6.308, 23.575], [4.982, 9.86, 18.356], [0.576, 6.364, 19.626], [8.126, 6.99, 14.154], [10.149, 1.055, 22.475], [7.997, 0.83, 17.236], [7.554, 9.809, 23.56], [3.747, 4.167, 16.668], [1.058, 9.809, 21.994], [5.218, 2.731, 18.293], [2.688, 2.799, 19.353], [2.313, 2.806, 23.575], [9.824, 5.962, 14.67], [10.146, 4.555, 22.478], [3.746, 7.816, 16.375], [7.554, 6.308, 23.562], [2.313, 9.808, 23.576], [9.031, 9.806, 22.178], [5.051, 8.027, 20.318], [2.603, 10.184, 19.52], [6.306, 2.807, 21.972], [0.742, 2.851, 19.733], [9.733, 6.27, 18.216], [7.557, 0.814, 19.624], [7.554, 2.805, 23.561], [3.462, 8.058, 23.991], [4.893, 4.56, 22.456], [4.891, 2.499, 15.985], [6.35, 6.15, 19.908], [1.059, 2.802, 21.993], [3.777, 2.809, 22.176], [8.463, 7.74, 17.555], [3.862, 1.068, 18.813], [4.055, 1.433, 14.45], [4.892, 8.062, 22.454], [4.894, 1.06, 22.455], [6.39, 1.052, 16.081], [1.018, 8.059, 23.952], [8.7, 4.555, 23.993], [2.32, 7.792, 13.841], [10.147, 8.058, 22.477], [7.47, 8.811, 14.318], [10.446, 1.118, 20.344], [7.642, 6.585, 16.285], [1.018, 1.059, 23.952], [8.704, 1.054, 23.994], [7.506, 4.606, 19.569], [9.032, 6.307, 22.183], [3.46, 4.559, 23.99], [2.403, 5.86, 19.015], [9.554, 1.917, 11.928], [3.692, 9.696, 14.83], [10.499, 10.448, 17.962], [2.613, 7.877, 11.933], [1.299, 8.32, 18.168], [10.372, 8.103, 20.37], [9.865, 8.452, 16.339], [3.696, 7.992, 18.396], [3.405, 5.735, 14.853], [7.507, 9.487, 17.806], [1.57, 4.43, 14.877], [8.682, 4.419, 16.962], [2.514, 10.242, 12.494], [7.891, 0.495, 13.788], [7.536, 7.736, 19.504], [4.708, 2.16, 12.35], [7.924, 2.622, 18.065], [0.95, 1.932, 16.002], [8.951, 1.107, 9.488], [3.385, 1.356, 16.906], [0.053, 3.506, 10.15]]}, "structure_after_r2SCAN": {"cell_angstrom": [10.5, 10.5, 29.0], "elements": "Si Si Si O O Si O Si O O O O O Si O Si O Si O O O Si O O Si O O O O O Si Si Si O Si Si O Si O O O O Si O Si O O O O O Si Si O O O Si Si O O O Si O O Si O O O O O O O O Hf O O O Hf O O O O O O O O O O O Hf Hf O O O O Hf O Hf Hf Hf Hf Hf O O O O Hf O Hf O Hf Hf O O O O Hf O O Hf O Hf Hf Hf O O Hf Hf O Hf Hf O O O O Hf O O O O O O O O O O Pm O Ce O O O Ce Pm O O Pm O Pm O Pm O Pm O O O", "tags": "100000100111101010100010000011111100110000011010001111111110111101101000122212212212222111111221112121211212122211211122211221112212212111221221111111111111111111111", "positions_angstrom": [[3.587, 4.86, 10.91], [4.351, 6.326, 8.588], [2.448, 8.462, 7.739], [2.838, 4.144, 5.899], [7.627, 9.33, 5.041], [5.653, 1.527, 7.489], [5.194, 0.735, 8.818], [7.677, 0.293, 5.736], [6.146, 0.677, 6.169], [9.666, 3.205, 14.901], [8.726, 9.856, 11.671], [3.87, 6.321, 10.134], [4.826, 3.784, 13.949], [7.079, 5.138, 5.842], [3.128, 0.835, 10.348], [1.261, 4.443, 6.149], [2.425, 4.181, 9.999], [0.442, 7.311, 6.09], [1.365, 9.806, 15.647], [1.574, 8.473, 6.356], [0.241, 3.421, 5.348], [9.214, 2.897, 5.664], [-0.011, 4.191, 12.561], [8.537, 1.519, 5.005], [8.112, 7.9, 5.672], [5.745, 7.101, 8.43], [7.882, 7.853, 7.292], [10.353, 6.924, 7.541], [1.575, 2.112, 11.992], [5.931, 0.016, 12.096], [0.133, 7.366, 9.078], [4.024, 10.339, 9.413], [0.145, 2.913, 11.636], [0.571, 6.008, 9.865], [7.291, 6.694, 8.282], [4.309, 4.074, 6.578], [8.905, 7.065, 12.215], [0.399, 8.965, 16.615], [3.362, 9.729, 8.087], [4.557, 2.524, 6.89], [8.149, 4.062, 5.28], [8.451, 0.153, 7.154], [8.473, 1.536, 8.022], [9.6, 8.267, 9.909], [1.868, 0.61, 11.395], [7.405, 5.312, 7.433], [1.489, 8.302, 9.058], [3.285, 7.091, 7.654], [7.002, 2.208, 8.092], [9.685, 7.836, 5.237], [5.569, 9.028, 11.649], [0.018, 4.386, 14.186], [7.996, 6.502, 9.7], [4.829, 3.92, 10.966], [6.895, 2.577, 13.158], [8.341, 7.69, 10.869], [9.501, 0.451, 10.844], [4.458, 9.118, 10.37], [6.799, 8.221, 11.024], [4.376, 4.826, 8.012], [6.493, 3.909, 14.022], [4.6, 8.28, 12.734], [3.003, 5.485, 12.294], [0.98, 4.497, 9.377], [0.984, 4.418, 7.769], [0.586, 0.135, 10.554], [9.282, 0.636, 15.484], [9.368, 2.627, 7.262], [6.651, 3.553, 15.611], [7.318, 6.586, 5.107], [1.026, 5.926, 5.511], [5.529, 4.662, 5.652], [0.603, 9.436, 19.483], [3.68, 5.889, 21.862], [6.167, 0.642, 23.621], [3.68, 9.388, 21.864], [6.593, 2.336, 19.435], [6.209, 5.889, 21.664], [0.962, 5.885, 21.685], [4.942, 4.077, 20.044], [6.166, 4.14, 23.618], [3.367, 0.635, 23.682], [5.06, 0.683, 20.043], [8.607, 7.636, 23.684], [0.921, 4.135, 23.641], [6.167, 7.645, 23.614], [8.936, 2.382, 21.87], [0.174, 2.653, 17.576], [6.359, 9.273, 19.4], [3.768, 4.085, 18.324], [7.024, 5.356, 13.609], [10.362, 4.13, 20.036], [4.932, 5.781, 18.042], [6.209, 9.396, 21.66], [2.218, 5.886, 23.265], [4.836, 9.47, 18.035], [0.503, 5.908, 19.386], [8.234, 6.885, 14.116], [10.054, 0.634, 22.164], [8.051, 0.456, 17.033], [7.46, 9.387, 23.249], [3.68, 3.814, 16.38], [0.963, 9.387, 21.684], [5.136, 2.356, 17.986], [2.615, 2.431, 19.033], [2.218, 2.384, 23.264], [9.921, 5.791, 14.62], [10.051, 4.133, 22.167], [3.679, 7.499, 16.044], [7.459, 5.886, 23.251], [2.218, 9.386, 23.265], [8.936, 9.384, 21.868], [4.921, 7.641, 20.002], [2.439, 9.923, 19.182], [6.211, 2.385, 21.662], [0.678, 2.416, 19.446], [9.688, 5.871, 17.964], [7.464, 0.439, 19.358], [7.459, 2.383, 23.251], [3.367, 7.636, 23.681], [4.798, 4.138, 22.145], [4.93, 2.189, 15.708], [6.231, 5.791, 19.597], [0.964, 2.38, 21.682], [3.682, 2.387, 21.866], [8.442, 7.418, 17.412], [3.773, 0.711, 18.474], [4.137, 1.196, 14.132], [4.797, 7.64, 22.143], [4.799, 0.638, 22.144], [6.459, 0.784, 15.82], [0.922, 7.637, 23.642], [8.605, 4.133, 23.682], [2.235, 7.545, 13.762], [10.052, 7.636, 22.167], [7.451, 8.66, 14.162], [10.336, 0.708, 20.036], [7.586, 6.277, 16.189], [0.923, 0.638, 23.642], [8.609, 0.632, 23.683], [7.403, 4.27, 19.214], [8.937, 5.886, 21.872], [3.366, 4.138, 23.68], [2.312, 5.501, 18.698], [9.534, 1.752, 11.895], [3.467, 9.555, 14.702], [10.122, 9.961, 17.731], [2.573, 7.709, 11.89], [1.201, 8.054, 17.781], [10.311, 7.67, 20.058], [9.705, 8.108, 15.968], [3.587, 7.627, 18.06], [3.313, 5.416, 14.672], [7.37, 9.126, 17.537], [1.528, 4.059, 14.698], [8.599, 4.096, 16.803], [2.305, 10.02, 12.488], [7.83, 0.31, 13.658], [7.44, 7.382, 19.294], [4.889, 2.064, 12.184], [7.894, 2.253, 17.831], [0.836, 1.75, 15.674], [8.908, 1.054, 9.478], [3.376, 0.932, 16.524], [0.036, 3.383, 10.08]]}, "notes_on_the_results": {"known_limit": "Where our DFT code holds a lanthanide's 4f shell in the core, it uses pslibrary's PAW files with an added f projector. That projector was set by agreement with VASP, so a repeat in VASP isn't wholly independent. "}, "run_times": ["melt and quench of 2 cells with the learned potential PET-MAD, 64 runs (165 atoms): 2,588 to 6,067 s each on 4 vCPUs (AMD EPYC, Intel Xeon).", "r²SCAN relaxation in our DFT code, 128 runs (165 atoms): 529 to 2,604 s each on 16 vCPUs (AMD EPYC, Intel Xeon).", "HSE06 single point in our DFT code, 4 runs (165 atoms): 817 to 1,322 s each on 16 vCPUs (AMD EPYC, Intel Xeon)."]}